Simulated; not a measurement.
{"formula": "C8H6BrN", "space_group": "P-1", "property": "relaxed structure and formation energy", "method": {"name": "r²SCAN+rVV10", "program": "dft", "known_error": "On molecular and organic crystals with hydrogen in our tests, none with a Hubbard U, it put 14 formation energies 0.1 eV per atom below their measured enthalpies, and made volumes 5% too small, on average. Its competing phases and elements may have used any of our builds. Put on one zero, their energies agreed within 0.13 meV per atom in nine of ten, but about one magnetic run in fifty ended in another state."}, "notes": ["The hull is built from a list of measured and predicted phases of these elements, in the same method. Most of those were relaxed by a learned potential and then loosely by DFT, which in a few left the potential's cell as it was.", "The formation energy leaves out zero-point energy, which matters with so much hydrogen.", "The cohesive energy is relative to free atoms, and not to free molecules.", "An organic compound can lie far above the hull and still keep, since its bonds change only over high barriers.", "The groups are judged by their atoms' distances, and leave out bonds to metals.", "A label such as C1 counts that element's sites, in the structure's order.", "The formation energy is relative to graphite, H₂ molecules, N₂ molecules and solid Br₂.", "Our list of phases has no other structure of this formula, so none was compared.", "In a crystal of molecules, the gap in r²SCAN+rVV10 was typically 35 to 45% narrower than by G₀W₀ in our tests."], "caution": "Some of these results are doubtful; see the notes after them.", "values": {"formation_energy_eV_per_atom": 0.046, "energy_above_hull_meV_per_atom": 311, "cohesive_energy_eV_per_atom": 5.08, "band_gap_eV": 3.64, "gap_is_direct": false, "least_direct_gap_eV": 3.75, "density_g_per_cm3": 1.8, "volume_Å3_per_atom": 11.3, "magnetic_order": "none", "covalent_groups_of_non_metals_per_formula_unit": {"C8H6BrN": 1}, "dimensions_of_bonding": 0, "is_polar": false, "nearest_neighbours_Å": {"C–H": 1.08, "C–N": 1.16, "C–C": 1.38, "C–Br": 1.89}, "neighbours": {"C1": "3 H at 1.09 Å and 1 C at 1.50 Å", "C2, C4 and C5": "1 H at 1.08 Å and 2 C at 1.38 to 1.40 Å (C–C–C 120 to 121°)", "C3 and C6": "3 C at 1.40 to 1.50 Å", "C7": "2 C at 1.38 and 1.40 Å (121° apart) and 1 Br at 1.89 Å", "C8": "1 N at 1.16 Å and 1 C at 1.42 Å (N–C–C 178°)", "H1, H2, H3, H4, H5 and H6": "1 C at 1.08 to 1.09 Å", "N": "1 C at 1.16 Å", "Br": "1 C at 1.89 Å"}, "lowest_mixture_of_other_formulas": [{"formula": "C", "share_of_atoms": 0.469}, {"formula": "NH4Br", "space_group": "P-43m", "share_of_atoms": 0.375, "formation_energy_eV_per_atom": -0.6, "structure_is_from": "the Materials Project"}, {"formula": "CH4", "space_group": "I-43m", "share_of_atoms": 0.156, "formation_energy_eV_per_atom": -0.258, "structure_is_from": "the Materials Project"}], "energy_above_that_mixture_meV_per_atom": 311}, "measured": ["Measured at an unlisted temperature: a = 7.517 Å, b = 7.838 Å, c = 7.943 Å, α = 69.24°, β = 64.38° and γ = 87.57° (Shahid et al., Acta Crystallographica E, 2009; COD 2224262). The relaxed volume is 7.5% smaller. In the measured cell, the relaxed fractional coordinates put the farthest atom 0.65 Å from its measured place. One C atom's nearest N in the measured crystal lies at 1.13 Å, and in the relaxed one those two lie 1.16 Å apart. Either the calculation or the measurement may be at fault, since published coordinates are often much less sure than the cell.", "Measured: volume 12.22 Å³/atom (296 K, diffraction)."], "structure": {"cell": {"a": 7.144, "b": 7.736, "c": 8.005, "alpha": 74.05, "beta": 62.63, "gamma": 96.87}, "sites": [["C", "2i", 0.1132, 0.2617, 0.4567], ["C", "2i", 0.1564, 0.2529, 0.1297], ["C", "2i", 0.1732, 0.358, 0.2418], ["C", "2i", 0.2108, 0.3399, 0.9316], ["C", "2i", 0.2452, 0.5537, 0.1507], ["C", "2i", 0.2827, 0.5364, 0.8397], ["C", "2i", 0.2977, 0.6416, 0.9527], ["C", "2i", 0.3385, 0.6234, 0.636], ["H", "2i", -0.0627, 0.1865, 0.5505], ["H", "2i", 0.1014, 0.1009, 0.1985], ["H", "2i", 0.1483, 0.3621, 0.5183], ["H", "2i", 0.2038, 0.1588, 0.4673], ["H", "2i", 0.2003, 0.2584, 0.8442], ["H", "2i", 0.2633, 0.6368, 0.2343], ["N", "2i", 0.3837, 0.6891, 0.469], ["Br", "2i", 0.3931, 0.9066, 0.8313]], "relaxed_in": "r²SCAN+rVV10", "before_relaxation": {"source": "a measured one from the Crystallography Open Database", "space_group": "P-1", "cell": {"a": 7.517, "b": 7.838, "c": 7.943, "alpha": 69.24, "beta": 64.38, "gamma": 87.57}, "sites": [["C", "2i", 0.1639, 0.2446, 0.4569], ["C", "2i", 0.2008, 0.2588, 0.1222], ["C", "2i", 0.2019, 0.3498, 0.2427], ["C", "2i", 0.2349, 0.3537, 0.927], ["C", "2i", 0.2395, 0.5395, 0.1606], ["C", "2i", 0.2711, 0.5439, 0.8461], ["C", "2i", 0.2732, 0.6352, 0.966], ["C", "2i", 0.3088, 0.6413, 0.64], ["H", "2i", 0.0231, 0.2136, 0.5415], ["H", "2i", 0.1765, 0.131, 0.1747], ["H", "2i", 0.2191, 0.3191, 0.5006], ["H", "2i", 0.2253, 0.1339, 0.4654], ["H", "2i", 0.2337, 0.2899, 0.8485], ["H", "2i", 0.2419, 0.6033, 0.2387], ["N", "2i", 0.3389, 0.7126, 0.477], ["Br", "2i", 0.3261, 0.8937, 0.8591]]}}, "notes_on_the_results": {"notes": ["DFT reaches this structure both by itself and after a learned potential has taken the relaxation's first steps. No distortion of lower symmetry was looked for, except any that an order of spins or orbitals brings, so the crystal may be unstable against one.", "The crystal's relaxation moved far from the starting structure.", "Its volume ends 8% smaller than in the measured structure from which it began. The calculation leaves out thermal and zero-point expansion.", "The strongest bonds, judged by their lengths, form separate C₈H₆NBr groups, and the shortest contact between those is H–H at 2.44 Å. Between atoms other than H it is N–Br at 3.04 Å.", "No moments survive from a start with parallel spins.", "The band gap is indirect, from the zone-boundary point k = (0, 0, 0.5) to Γ. The least direct gap lies at a point near k = (0.08, −0.12, 0.1). Here k is in the reciprocal axes of the conventional cell."]}, "run_times": {"relaxation_and_ground_state": ["The learned potential PET-MAD, first guess at the structure, which DFT may not use (32 atoms): 26 s on 4 vCPUs (AMD EPYC).", "r²SCAN+rVV10 single point, 2 runs (32 atoms, 3×3×3 k-mesh, spin-polarised): 8 s each on 16 vCPUs (AMD EPYC).", "r²SCAN+rVV10 relaxation, 5 runs (32 atoms): from 8 s (36 k-points, 2 steps) to 27 s (3×3×3 k-mesh, 16 steps) on 16 vCPUs (AMD EPYC), summing to 99 s.", "r²SCAN+rVV10 single point with band energies, 3 runs (32 atoms, 36 k-points): from 6 s (bands at 15 k-points) to 14 s (bands at 125 k-points) on 16 vCPUs (AMD EPYC), summing to 30 s.", "Together these used 40 vCPU-minutes."]}}